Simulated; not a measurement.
{"formula": "CoZn2Ga", "space_group": "Pmmn", "property": "Bader charges", "method": {"name": "r²SCAN, with Bader's analysis of the density", "program": "our DFT code", "known_error": "In our tests on over 100 crystals, our DFT code's and VASP's mean charges of an element differed by 0.01 e in the median, and by about 0.3 e at most, in perchlorates, where our DFT code's match a calculation with all the electrons."}, "notes": ["A Bader charge is not an oxidation state: in a salt it's usually smaller, and in an alloy it also counts how the atoms share the space.", "Our own script averages the atoms' charges, and gives any maximum of the density on a bond between two like atoms of a non-metal or metalloid to those atoms.", "Electrons between the atoms, as in an electride, count as an atom's unless the density has a maximum there.", "The remaining notes are on the crystal's structure and ground state.", "r²SCAN puts the magnetic metals Cr, Fe and Co too low in energy beside many of their compounds, so one that has been made can seem unstable, most of all where that element is among its competing phases."], "caution": "The crystal's structure or ground state is in some doubt; see the notes after the results.", "structure": {"origin_choice": 2, "cell": {"a": 4.171, "b": 5.128, "c": 4.786}, "sites": [["Co", "2a", 0.25, 0.25, 0.1546], ["Zn", "4e", 0.25, 0.0032, 0.6526], ["Ga", "2b", 0.25, 0.75, 0.1265]], "relaxed_in": "r²SCAN", "starting_structure": "a calculated one from the Open Quantum Materials Database"}, "values": {"mean_charges_e": {"Co": -0.3, "Zn": 0.1, "Ga": 0.1}, "mean_basin_volumes_Å3": {"Co": 13.0, "Zn": 12.4, "Ga": 13.5}}, "ground_state": {"method": "r²SCAN", "program": "our DFT code", "energy_above_hull_meV_per_atom": 112, "magnetic_order": "antiferromagnetic"}, "notes_on_the_results": {"notes": ["The remaining notes are on the crystal's structure and ground state.", "DFT often gives a metal weak moments that the real one lacks, so this one's may not be real.", "In its magnetic order, a distortion shifts atoms by up to 0.02 Å, which is averaged out in the structure that is given."]}, "run_times": {"this_property": ["Our DFT code, r²SCAN single point with Bader charges (16 atoms, 448 k-points, spin-polarised): 3.3 min on 16 vCPUs (Intel Xeon)."]}}